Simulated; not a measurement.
{"series": "one dangling bond's passivants (at H104, a dangling bond on Si, backed by two Si and one Ge) in a stack of HfO₂/SiO₂ on Si₀.₇₅Ge₀.₂₅(001), by the passivant", "what_changes": "the passivant", "about": "These values are gathered from the members' own records, and the series may have further members that aren't given here. A pair of members is compared in the methods that have both. The methods disagree on it if two put it in opposite orders, each by more than any stated margin, and it's otherwise too close to tell if one is within that margin. Signs are counted likewise. A percentage is null where the mean size is within the margin. Agreement between methods doesn't show that they're right.", "quantities": [{"quantity": "the energy that passivation takes up, in eV, with atoms exchanged with their elements and the Fermi level at mid-gap in Si₀.₇₅Ge₀.₂₅", "methods_and_checks": ["Plane-wave PAW DFT, with waves that fade out about a cutoff of 510 eV and end at 561, the one k-point (¼, ¼, ¼) and 0.01 eV of Gaussian smearing. The meta-GGA r²SCAN and the screened hybrid HSE06 each relaxed all the atoms, at a fixed lattice. The learned potential PET-MAD proposed the forms. Each defect is in its lowest held charge, and a group such as OH is whole unless a note says otherwise. A layer's band edges are calculated apart, in the same functional on a k-mesh, and lined up by the potential at its inner atoms. They are the bulk material's, and lack a thin layer's confinement, though a monolayer's are those of the lone sheet. A crystal's have r²SCAN's shift from spin–orbit coupling, which nothing else has, and a glass's lie in the tails of its bands. Against 10 measured activation energies of H₂'s reaction with dangling bonds and of the H's loss, with zero-point terms, HSE06 was 0.35 eV off on average (16% of their size). That missed our marks, but beat predicting no change between like cases. The others' mean misses were: HISS 0.36 eV (17%), r²SCAN 0.39 eV (18%). At the Si and Ge of a channel, its barriers counted from H₂ in the gas were on average 0.33 eV too low (21%), and its energies to free an H atom 0.48 eV too high (18%). Some of the measured barriers count from H₂ dissolved in the oxide, which could move that first error by 0.1 eV (6%) either way. Those are all in Si, SiGe, SiC or SiO₂, and no other material's, passivant's or step's energy was checked. r²SCAN's anharmonic X–H stretches were on average 2.6% from 12 measured ones, some of them on free surfaces. That failed our check, as it did no better between like cases than predicting no change. Against 10 measured levels of dangling bonds at Si and SiC under SiO₂, HSE06 was 0.58 eV off on average (28% of the gap). That failed our check, as it did no better between like cases than predicting no change. On Si its +1/0 levels were on average 0.31 eV too low (28%), and its 0/−1 levels 0.13 eV too high (12%). On SiC those of a C adatom over a second-layer C, which may not be the measured centre, were 2.01 eV too high (62%). Against 46 measured levels of main-group defects in bulk crystals, placed in the middle of such stacks' channels, HSE06 gave a value for 43, and was 0.13 eV off on average (7% of the gap). That missed our marks, but beat predicting no change between like cases. Against 24 measured levels of transition metals placed likewise, HSE06 was 0.18 eV off on average (13% of the gap). That passed our check. Against 9 measured levels in insulators, which are less surely assigned, HSE06 gave a value for 7, and was 0.54 eV off on average (8% of the insulator's calculated gap), mostly too low. That missed our marks, but beat predicting no change between like cases. Against 36 measured valence offsets at insulators, HSE06 was 0.73 eV off on average (36% of their size), mostly too low. That missed our marks, but beat predicting no change between like cases. HSE06's isotropic hyperfine couplings were a median of 22% from 9 measured ones. That missed our marks, but beat predicting no change between like cases. For HfO₂/SiO₂ on Si₀.₇₅Ge₀.₂₅(001), the HSE06 barrier for holes from amorphous HfO₂ into amorphous SiO₂, as a mean over its interfaces, is 0.54 eV (53%) under the median of 2 laboratories' measurements. "], "members": [{"member": "B in place of the Si", "HSE06": 0.74, "HISS": 0.84, "r²SCAN": 0.75}, {"member": "Cl", "note": "The stack was built round an H atom at this site, so a larger passivant may have less room than one that was there as the insulator grew.", "HSE06": -2.74, "HISS": -2.87, "r²SCAN": -2.86}, {"member": "F", "note": "The stack was built round an H atom at this site, so a larger passivant may have less room than one that was there as the insulator grew.", "HSE06": -4.91, "HISS": -5.15, "r²SCAN": -4.95}, {"member": "H", "HSE06": -1.2, "HISS": -1.26, "r²SCAN": -1.14}, {"member": "N in place of the Si", "HSE06": -0.09, "HISS": 0.01, "r²SCAN": -0.19}, {"member": "NH₂", "note": "The stack was built round an H atom at this site, so a larger passivant may have less room than one that was there as the insulator grew.", "HSE06": -2.4, "HISS": -2.6, "r²SCAN": -2.39}, {"member": "OH", "note": "The stack was built round an H atom at this site, so a larger passivant may have less room than one that was there as the insulator grew.", "HSE06": -4.29, "HISS": -4.51, "r²SCAN": -4.29}, {"member": "P in place of the Si", "HSE06": -1.26, "HISS": -1.26, "r²SCAN": -1.21}, {"member": "SH", "note": "The stack was built round an H atom at this site, so a larger passivant may have less room than one that was there as the insulator grew.", "HSE06": -1.84, "HISS": -2.0, "r²SCAN": -1.84}], "agreement": {"margin": 0.05, "all methods": {"on_each_member's_sign": {"agree": 8, "disagree": 0, "too_close_to_tell": 1}, "on_each_pair's_order": {"agree": 35, "disagree": 0, "too_close_to_tell": 1}}, "HISS against HSE06": {"on_each_member's_sign": {"agree": 8, "disagree": 0, "too_close_to_tell": 1}, "on_each_pair's_order": {"agree": 35, "disagree": 0, "too_close_to_tell": 1}, "mean_difference": -0.09, "mean_absolute_difference_as_percent_of_the_mean_size": 6.2, "mean_absolute_difference_in_changes_between_members_as_percent_of_their_mean_size": 7.2}, "r²SCAN against HSE06": {"on_each_member's_sign": {"agree": 9, "disagree": 0}, "on_each_pair's_order": {"agree": 36, "disagree": 0}, "mean_difference": -0.0144, "mean_absolute_difference_as_percent_of_the_mean_size": 2.0, "mean_absolute_difference_in_changes_between_members_as_percent_of_their_mean_size": 3.2}}}, {"quantity": "the level 0/−1 with the passivant, in eV over the valence edge of Si₀.₇₅Ge₀.₂₅", "methods_and_checks": ["Plane-wave PAW DFT, with waves that fade out about a cutoff of 510 eV and end at 561, the one k-point (¼, ¼, ¼) and 0.01 eV of Gaussian smearing. The meta-GGA r²SCAN and the screened hybrid HSE06 each relaxed all the atoms, at a fixed lattice. The learned potential PET-MAD proposed the forms. Each defect is in its lowest held charge, and a group such as OH is whole unless a note says otherwise. A layer's band edges are calculated apart, in the same functional on a k-mesh, and lined up by the potential at its inner atoms. They are the bulk material's, and lack a thin layer's confinement, though a monolayer's are those of the lone sheet. A crystal's have r²SCAN's shift from spin–orbit coupling, which nothing else has, and a glass's lie in the tails of its bands. Against 10 measured activation energies of H₂'s reaction with dangling bonds and of the H's loss, with zero-point terms, HSE06 was 0.35 eV off on average (16% of their size). That missed our marks, but beat predicting no change between like cases. The others' mean misses were: HISS 0.36 eV (17%), r²SCAN 0.39 eV (18%). At the Si and Ge of a channel, its barriers counted from H₂ in the gas were on average 0.33 eV too low (21%), and its energies to free an H atom 0.48 eV too high (18%). Some of the measured barriers count from H₂ dissolved in the oxide, which could move that first error by 0.1 eV (6%) either way. Those are all in Si, SiGe, SiC or SiO₂, and no other material's, passivant's or step's energy was checked. r²SCAN's anharmonic X–H stretches were on average 2.6% from 12 measured ones, some of them on free surfaces. That failed our check, as it did no better between like cases than predicting no change. Against 10 measured levels of dangling bonds at Si and SiC under SiO₂, HSE06 was 0.58 eV off on average (28% of the gap). That failed our check, as it did no better between like cases than predicting no change. On Si its +1/0 levels were on average 0.31 eV too low (28%), and its 0/−1 levels 0.13 eV too high (12%). On SiC those of a C adatom over a second-layer C, which may not be the measured centre, were 2.01 eV too high (62%). Against 46 measured levels of main-group defects in bulk crystals, placed in the middle of such stacks' channels, HSE06 gave a value for 43, and was 0.13 eV off on average (7% of the gap). That missed our marks, but beat predicting no change between like cases. Against 24 measured levels of transition metals placed likewise, HSE06 was 0.18 eV off on average (13% of the gap). That passed our check. Against 9 measured levels in insulators, which are less surely assigned, HSE06 gave a value for 7, and was 0.54 eV off on average (8% of the insulator's calculated gap), mostly too low. That missed our marks, but beat predicting no change between like cases. Against 36 measured valence offsets at insulators, HSE06 was 0.73 eV off on average (36% of their size), mostly too low. That missed our marks, but beat predicting no change between like cases. HSE06's isotropic hyperfine couplings were a median of 22% from 9 measured ones. That missed our marks, but beat predicting no change between like cases. For HfO₂/SiO₂ on Si₀.₇₅Ge₀.₂₅(001), the HSE06 barrier for holes from amorphous HfO₂ into amorphous SiO₂, as a mean over its interfaces, is 0.54 eV (53%) under the median of 2 laboratories' measurements. "], "members": [{"member": "B in place of the Si", "HSE06": 0.73, "HISS": 0.95, "TASK": 0.57, "r²SCAN": 0.42}, {"member": "N in place of the Si", "HSE06": 1.0, "HISS": 1.26, "TASK": 0.79, "r²SCAN": 0.67}], "agreement": {"margin": 0.05, "HISS against HSE06": {"on_each_member's_sign": {"agree": 2, "disagree": 0}, "on_each_pair's_order": {"agree": 1, "disagree": 0}, "mean_difference": 0.24, "mean_absolute_difference_as_percent_of_the_mean_size": 27.7, "mean_absolute_difference_in_changes_between_members_as_percent_of_their_mean_size": 14.8}, "TASK against HSE06": {"on_each_member's_sign": {"agree": 2, "disagree": 0}, "on_each_pair's_order": {"agree": 1, "disagree": 0}, "mean_difference": -0.185, "mean_absolute_difference_as_percent_of_the_mean_size": 21.4, "mean_absolute_difference_in_changes_between_members_as_percent_of_their_mean_size": 18.5}, "r²SCAN against HSE06": {"on_each_member's_sign": {"agree": 2, "disagree": 0}, "on_each_pair's_order": {"agree": 1, "disagree": 0}, "mean_difference": -0.32, "mean_absolute_difference_as_percent_of_the_mean_size": 37.0, "mean_absolute_difference_in_changes_between_members_as_percent_of_their_mean_size": 7.4}}}, {"quantity": "the binding energy against the free atoms or radicals, in eV, with the Fermi level at mid-gap in Si₀.₇₅Ge₀.₂₅", "methods_and_checks": ["Plane-wave PAW DFT, with waves that fade out about a cutoff of 510 eV and end at 561, the one k-point (¼, ¼, ¼) and 0.01 eV of Gaussian smearing. The meta-GGA r²SCAN and the screened hybrid HSE06 each relaxed all the atoms, at a fixed lattice. The learned potential PET-MAD proposed the forms. Each defect is in its lowest held charge, and a group such as OH is whole unless a note says otherwise. A layer's band edges are calculated apart, in the same functional on a k-mesh, and lined up by the potential at its inner atoms. They are the bulk material's, and lack a thin layer's confinement, though a monolayer's are those of the lone sheet. A crystal's have r²SCAN's shift from spin–orbit coupling, which nothing else has, and a glass's lie in the tails of its bands. Against 10 measured activation energies of H₂'s reaction with dangling bonds and of the H's loss, with zero-point terms, HSE06 was 0.35 eV off on average (16% of their size). That missed our marks, but beat predicting no change between like cases. The others' mean misses were: HISS 0.36 eV (17%), r²SCAN 0.39 eV (18%). At the Si and Ge of a channel, its barriers counted from H₂ in the gas were on average 0.33 eV too low (21%), and its energies to free an H atom 0.48 eV too high (18%). Some of the measured barriers count from H₂ dissolved in the oxide, which could move that first error by 0.1 eV (6%) either way. Those are all in Si, SiGe, SiC or SiO₂, and no other material's, passivant's or step's energy was checked. r²SCAN's anharmonic X–H stretches were on average 2.6% from 12 measured ones, some of them on free surfaces. That failed our check, as it did no better between like cases than predicting no change. Against 10 measured levels of dangling bonds at Si and SiC under SiO₂, HSE06 was 0.58 eV off on average (28% of the gap). That failed our check, as it did no better between like cases than predicting no change. On Si its +1/0 levels were on average 0.31 eV too low (28%), and its 0/−1 levels 0.13 eV too high (12%). On SiC those of a C adatom over a second-layer C, which may not be the measured centre, were 2.01 eV too high (62%). Against 46 measured levels of main-group defects in bulk crystals, placed in the middle of such stacks' channels, HSE06 gave a value for 43, and was 0.13 eV off on average (7% of the gap). That missed our marks, but beat predicting no change between like cases. Against 24 measured levels of transition metals placed likewise, HSE06 was 0.18 eV off on average (13% of the gap). That passed our check. Against 9 measured levels in insulators, which are less surely assigned, HSE06 gave a value for 7, and was 0.54 eV off on average (8% of the insulator's calculated gap), mostly too low. That missed our marks, but beat predicting no change between like cases. Against 36 measured valence offsets at insulators, HSE06 was 0.73 eV off on average (36% of their size), mostly too low. That missed our marks, but beat predicting no change between like cases. HSE06's isotropic hyperfine couplings were a median of 22% from 9 measured ones. That missed our marks, but beat predicting no change between like cases. For HfO₂/SiO₂ on Si₀.₇₅Ge₀.₂₅(001), the HSE06 barrier for holes from amorphous HfO₂ into amorphous SiO₂, as a mean over its interfaces, is 0.54 eV (53%) under the median of 2 laboratories' measurements. "], "members": [{"member": "Cl", "note": "The stack was built round an H atom at this site, so a larger passivant may have less room than one that was there as the insulator grew.", "HSE06": 4.04, "HISS": 4.08, "r²SCAN": 4.15}, {"member": "F", "note": "The stack was built round an H atom at this site, so a larger passivant may have less room than one that was there as the insulator grew.", "HSE06": 5.69, "HISS": 5.79, "r²SCAN": 5.8}, {"member": "H", "HSE06": 3.46, "HISS": 3.52, "r²SCAN": 3.47}, {"member": "NH₂", "note": "The stack was built round an H atom at this site, so a larger passivant may have less room than one that was there as the insulator grew.", "HSE06": 3.88, "HISS": 3.95, "r²SCAN": 3.88}, {"member": "OH", "note": "The stack was built round an H atom at this site, so a larger passivant may have less room than one that was there as the insulator grew.", "HSE06": 4.68, "HISS": 4.74, "r²SCAN": 4.74}, {"member": "SH", "note": "The stack was built round an H atom at this site, so a larger passivant may have less room than one that was there as the insulator grew.", "HSE06": 3.19, "HISS": 3.24, "r²SCAN": 3.28}], "agreement": {"margin": 0.05, "all methods": {"on_each_member's_sign": {"agree": 6, "disagree": 0}, "on_each_pair's_order": {"agree": 15, "disagree": 0}}, "HISS against HSE06": {"on_each_member's_sign": {"agree": 6, "disagree": 0}, "on_each_pair's_order": {"agree": 15, "disagree": 0}, "mean_difference": 0.0633, "mean_absolute_difference_as_percent_of_the_mean_size": 1.5, "mean_absolute_difference_in_changes_between_members_as_percent_of_their_mean_size": 2.2}, "r²SCAN against HSE06": {"on_each_member's_sign": {"agree": 6, "disagree": 0}, "on_each_pair's_order": {"agree": 15, "disagree": 0}, "mean_difference": 0.0633, "mean_absolute_difference_as_percent_of_the_mean_size": 1.5, "mean_absolute_difference_in_changes_between_members_as_percent_of_their_mean_size": 5.4}}}]}